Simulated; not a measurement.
{"formula": "TaNbO2N2", "space_group": "C2/m", "property": "phonon spectrum", "method": {"name": "harmonic phonons by finite displacements in r²SCAN", "program": "The DFT code for the forces and phonopy 4.13 for the interpolation, with our own scripts for the force constants and sums", "known_error": "In our tests of r²SCAN on insulators without moments, the highest optical frequency at Γ, without any longitudinal shift, was typically 1.3% from the measured one (91 crystals) and the entropy at 298 K 1.2% (62), with nine in ten within about 6 and 4%, but one soft polar mode was 30% too low."}, "notes": ["The force constants are from frozen waves at 6 distinct wavevectors, on a superlattice that is at least 7 Å across.", "The LO–TO splitting is from Born charges and ε∞ found by perturbation theory with r²SCAN.", "The optical frequencies at Γ are without the shift of the longitudinal modes.", "The sums over the modes are given whether or not the crystal survives to each temperature, and leave out anharmonicity and thermal expansion.", "An instability between the calculated wavevectors could be missed, as could a weak one to a uniform strain.", "The Debye temperature is that of a Debye spectrum with the same mean frequency, and can lie far from the usual one, which rests on the sound waves.", "The dispersion's lines are in the reciprocal axes of the conventional cell, and run from Γ up to the wave that doubles the primitive cell. A point with * is interpolated, which is least sure for the lowest branches, and can make a real mode imaginary. At ζ = 0 the longitudinal modes have their shift for that direction. On a superlattice under 10 Å across, a low mode with * can be off by half or more, as one was in our test of HfVGe. Here the interpolation may well make the lowest modes too soft.", "Wavevectors q are in the reciprocal axes of the conventional cell.", "The values leave out spin–orbit coupling.", "The remaining notes are on the crystal's structure and ground state.", "The gap in r²SCAN is typically 20 to 30% too narrow, by our tests."], "caution": "Some of these results are doubtful; see the notes after them.", "values": {"has_imaginary_modes": false, "highest_frequency_cm-1": 1025, "optical_frequencies_at_gamma_cm-1": [69, 96, 111, 119, 140, 156, 196, 221, 222, 228, 246, 253, 257, 276, 276, 296, 303, 308, 324, 378, 421, 473, 479, 532, 545, 556, 564, 626, 674, 691, 792, 875, 953], "highest_longitudinal_frequency_at_gamma_cm-1": 1025, "frequencies_at_zone_boundary_cm-1": {"q = (0, 0, 1/2)": [44, 46, 68, 100, 112, 119, 138, 149, 175, 206, 213, 221, 222, 242, 255, 279, 285, 291, 298, 307, 308, 319, 416, 467, 468, 537, 542, 549, 552, 607, 631, 666, 688, 900, 934, 971], "q = (1, 0, 0)": [52, 70, 70, 82, 106, 138, 149, 152, 168, 169, 219, 223, 232, 250, 256, 261, 273, 285, 287, 297, 305, 355, 372, 444, 479, 519, 531, 538, 538, 626, 649, 674, 690, 785, 991, 1016], "q = (1, 0, 1/2)": [63, 67, 91, 95, 116, 149, 150, 152, 170, 184, 209, 210, 243, 245, 263, 264, 278, 290, 308, 310, 312, 357, 435, 436, 468, 500, 527, 542, 567, 602, 631, 687, 688, 812, 994, 1013], "q = (1/2, 1/2, 0)": [79, 91, 96, 126, 150, 152, 179, 184, 203, 212, 231, 246, 249, 263, 276, 297, 319, 326, 328, 341, 370, 372, 396, 433, 452, 483, 494, 532, 628, 632, 690, 715, 853, 866, 939, 980], "q = (1/2, 1/2, 1/2)": [91, 109, 118, 125, 148, 157, 175, 191, 208, 216, 230, 234, 257, 261, 279, 309, 326, 328, 335, 349, 380, 380, 423, 432, 452, 480, 492, 517, 627, 638, 696, 714, 828, 896, 958, 972]}, "dispersion_cm-1": {"(ζ, 0, 0)": {"ζ = 0": [0, 0, 0, 69, 96, 111, 119, 140, 156, 204, 221, 226, 228, 246, 257, 276, 276, 276, 303, 308, 316, 324, 394, 459, 473, 479, 532, 545, 564, 626, 653, 674, 691, 796, 953, 1022], "ζ = 1/2*": [35, 35, 70, 82, 97, 108, 136, 144, 160, 194, 220, 226, 230, 245, 263, 269, 276, 278, 298, 302, 304, 345, 378, 452, 479, 494, 535, 538, 554, 626, 652, 674, 691, 791, 970, 1021], "ζ = 1": [52, 70, 70, 82, 106, 138, 149, 152, 168, 169, 219, 223, 232, 250, 256, 261, 273, 285, 287, 297, 305, 355, 372, 444, 479, 519, 531, 538, 538, 626, 649, 674, 690, 785, 991, 1016]}, "(0, ζ, 0)": {"ζ = 0": [0, 0, 0, 69, 96, 117, 119, 140, 156, 196, 221, 228, 246, 253, 257, 263, 276, 276, 296, 308, 319, 324, 378, 421, 473, 532, 545, 556, 564, 625, 674, 691, 792, 836, 875, 953], "ζ = 1/2*": [79, 90, 97, 120, 152, 154, 178, 195, 203, 210, 230, 235, 255, 265, 268, 301, 314, 325, 330, 359, 366, 372, 386, 431, 458, 477, 496, 531, 629, 632, 690, 714, 853, 866, 939, 981], "ζ = 1": [52, 70, 70, 82, 106, 138, 149, 152, 168, 169, 219, 223, 232, 250, 256, 261, 273, 285, 287, 297, 305, 355, 372, 444, 479, 519, 531, 538, 538, 626, 649, 674, 690, 785, 991, 1016]}, "(0, 0, ζ)": {"ζ = 0": [0, 0, 0, 69, 96, 111, 119, 140, 156, 198, 221, 228, 244, 250, 257, 276, 276, 292, 303, 308, 317, 324, 410, 473, 479, 532, 545, 549, 564, 598, 626, 674, 691, 875, 953, 973], "ζ = 1/4*": [32, 32, 69, 94, 104, 114, 116, 139, 166, 205, 210, 228, 239, 243, 259, 274, 280, 289, 301, 306, 317, 323, 411, 471, 473, 535, 544, 550, 555, 604, 629, 670, 690, 885, 946, 972], "ζ = 1/2": [44, 46, 68, 100, 112, 119, 138, 149, 175, 206, 213, 221, 222, 242, 255, 279, 285, 291, 298, 307, 308, 319, 416, 467, 468, 537, 542, 549, 552, 607, 631, 666, 688, 900, 934, 971]}}, "density_of_states": {"bin_width_cm-1": 100, "percent_of_modes": [7, 18, 23, 15, 9, 8, 9, 3, 4, 5, 0]}, "mean_frequency_cm-1": 384, "mean_frequency_by_element_cm-1": {"Ta": 171, "Nb": 245, "O": 408, "N": 536}, "debye_temperature_of_the_mean_frequency_K": 737, "widest_gap_cm-1": 0, "zero_point_energy_meV_per_atom": 71.4, "vibrational_free_energy_meV_per_atom": {"50 K": 71, "100 K": 70, "200 K": 61, "298 K": 45, "600 K": -39, "1000 K": -206}, "vibrational_entropy_J_per_K_mol_atoms": {"50 K": 1.2, "100 K": 4.6, "200 K": 12.3, "298 K": 19.0, "600 K": 33.6, "1000 K": 45.7}, "isochoric_heat_capacity_J_per_K_mol_atoms": {"50 K": 2.6, "100 K": 7.7, "200 K": 14.7, "298 K": 18.5, "600 K": 22.8, "1000 K": 24.1}, "isochoric_specific_heat_at_298_K_J_per_g_K": 0.333, "mean_on_site_force_constant_N_per_m": {"Ta": 426, "Nb": 425, "O": 212, "N": 280}, "rms_displacement_along_one_axis_at_298_K_Å": null, "rms_displacement_along_one_axis_at_0_K_Å": null, "rms_displacement_by_axis_at_298_K_Å": null}, "structure": {"cell": {"a": 13.086, "b": 3.855, "c": 6.746, "beta": 107.77}, "sites": [["Ta", "4i", 0.1046, 0, 0.211], ["Nb", "4i", 0.1857, 0, 0.8065], ["O", "4i", 0.1411, 0, 0.5068], ["O", "4i", 0.3681, 0, 0.7905], ["N", "4i", 0.0539, 0, 0.8625], ["N", "4i", 0.2575, 0, 0.148]], "relaxed_in": "r²SCAN", "starting_structure": "a calculated one, made by putting other elements into a structure from the Materials Project or the Crystallography Open Database and relaxing it with the learned potential PET-OMat"}, "ground_state": {"method": "r²SCAN", "program": "dft", "energy_above_hull_meV_per_atom": 41, "magnetic_order": "none"}, "notes_on_the_results": {"notes": ["No mode is imaginary at the wavevectors that were calculated. Between them the interpolation dips to 24i cm⁻¹ in a few modes, which is probably its own error. Calculated directly at q = (1/8, 1/8, 0), where it gave 24i, the lowest mode is 33 cm⁻¹.", "The zone's boundary is listed only where a wave doubles the cell. The softest mode there has 70% of its kinetic energy on Ta and 20% on Nb, and moves the atoms mostly along b. Ta moves furthest.", "The spectrum has no gap wider than 6 cm⁻¹.", "The displacements are unsettled and may be far off, and the sums at 50 to 200 K are less sure than the rest, since they rest on the longest waves, which the interpolation makes too soft."]}, "run_times": {"this_property": ["r²SCAN single point, 26 runs (12 atoms): from 13 s to 27 s (both of those: 128 k-points) on 4 vCPUs (AMD EPYC), summing to 8.4 min.", "r²SCAN single point, 90 runs: from 8 s (24 atoms, 64 k-points) to 93 s (96 atoms, 25 k-points) on 16 vCPUs, summing to 41 min.", "r²SCAN DFPT permittivity and Born charges with their ground state (12 atoms, 96 k-points, further k-points of its own for the field's response): 3 s on one H100 GPU.", "phonopy, phonon spectrum and thermal properties from given force constants (12 atoms): 6 s on 4 vCPUs (AMD EPYC).", "phonopy, phonon density of states from given force constants (12 atoms): 3 s on 4 vCPUs (AMD EPYC).", "phonopy, phonon dispersion from given force constants (12 atoms): 2 s on 4 vCPUs (AMD EPYC).", "Together these used 12 vCPU-hours and 3 s of an H100."]}}